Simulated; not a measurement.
{"formula": "KTcO4", "space_group": "I4_1/a", "property": "point defect", "of": {"defect": "interstitial K"}, "method": {"name": "r²SCAN supercell at one k-point, searched from several starting structures in PBEsol, relaxed in VASP, given its energies by single points in our DFT code, corrected for its size, and set against HSE06's band edges", "program": "VASP 6.6.1 for the supercells' structures, with our DFT code for their energies, our DFT code for the band edges and the permittivity, and pydefect 0.10.1 for the correction", "known_error": "This sort of defect wasn't checked systematically, but donors' levels deeper than 0.1 eV were 0.4 eV from measured ones on average, and anion vacancies' 0.6 eV; formation energies were 0.5 eV off for Schottky and Frenkel pairs, nearly all in halides, and a like calculation of neutral oxygen vacancies was 0.8 eV off. All those tests but the oxygen vacancies' had VASP's energies for the supercells, and not our DFT code's. The cells weren't relaxed again in our DFT code, which would usually change the energies only slightly. A capture's relaxation and emission peak are more sensitive to that."}, "notes": ["Charges from +1 to −3 were calculated, in a supercell of 60 atoms whose images lie 10.9 Å apart. There, at one mean-value k-point, away from Γ, VASP relaxed twelve defect structures with PBEsol, and then, with r²SCAN, the best at each charge that the defect held. A relaxation stops, often at its first step in the second functional, once it is predicted to gain under 4 meV more in the first or 8 meV in the second, and that gain is counted. One that runs out of steps may have up to 50 meV left. The size correction (after Kumagai and Oba) uses a static permittivity of 4.8 to 5.6 by axis.", "Only its likeliest places were calculated, so a lower one may have been missed. Only the nearest neighbours are listed, so longer bonds may be left out. HSE06 often makes so wide a gap too narrow, by a few tenths of an eV or, in the widest, by over 2 eV, so levels may lie further from one edge or both than is given, and one just inside the true gap may be missed. The edges' error also passes into the formation energies of charged states, and of those with a shallow or localised carrier.", "The remaining notes are on the crystal's structure and ground state.", "The gap in r²SCAN is typically 20 to 30% too narrow, by our tests."], "caution": "Some of these results are doubtful; see the notes after them.", "structure": {"origin_choice": 2, "cell": {"a": 5.657, "c": 12.62}, "sites": [["K", "4a", 0, 0.25, 0.125], ["Tc", "4b", 0, 0.25, 0.625], ["O", "16f", 0.1198, 0.0314, 0.7024]], "relaxed_in": "r²SCAN", "starting_structure": "a calculated one from the Materials Project"}, "values": {"host_band_gap_eV": 4.77, "stable_charges": [1, 0], "further_charges_may_be_stable": true, "transition_levels": [{"charges": "+1/0", "above_valence_band_eV": 3.02, "below_conduction_band_eV": 1.75, "kind": "electron localised at the defect"}], "formation_energy_with_fermi_level_at_valence_band_top_eV": {"+1": -2.41, "0": 0.62}, "formation_energy_with_fermi_level_in_mid_gap_eV": -0.02, "growth_for_these_energies": {"favours_the_defect": "most", "chemical_potentials_from_elements_at_0_K_eV": {"K": -2.04}, "in_equilibrium_with": ["solid K₃Tc₂O₈ (structure by analogy)"]}, "opposite_growth": {"chemical_potentials_from_elements_at_0_K_eV": {"K": -3.9}, "in_equilibrium_with": ["O₂ gas at 1000 K and 1 bar", "solid TcO₂ from the Materials Project"], "adds_to_formation_energy_eV": 1.86}, "unpaired_electrons": {"+1": 0, "0": 1}, "capture_of_a_carrier": {"charge_before": 0, "captures": "hole", "zero_phonon_line_eV": 3.02, "relaxation_energy_eV": 0.93, "mean_phonon_energy_meV": 78, "huang_rhys_factor": null, "classical_barrier_to_nonradiative_capture_eV": 1.19, "emission_peak_if_radiative_eV": 2.1, "emission_width_at_300_K_eV": 0.66}}, "ground_state": {"method": "r²SCAN", "program": "our DFT code", "energy_above_hull_meV_per_atom": 0, "magnetic_order": "none"}, "notes_on_the_results": {"notes": ["Aligned by the mean electrostatic potential, HSE06's valence-band top lies 0.70 eV below r²SCAN's, and its conduction-band bottom 0.35 eV above r²SCAN's, whose gap is 3.72 eV with the supercell's settings. Unless it is said below, a deep level stays put while those edges move, so its depth changes by that edge's shift.", "The formation energies and levels are from single points in our DFT code with r²SCAN, at the same k-point, on the structures that VASP relaxed: the perfect cell's and the defect's at charges of +1, 0 and −1, and also as the trapped electron distorts it. The elements' energies are our DFT code's too, as the chemical potentials are. The structures, the spins, the orbitals that decide which states count and the relaxation that follows a capture are VASP's. So are r²SCAN's own gap and band edges above, and the energy by which the perfect crystal traps a carrier, which therefore compares only roughly with the energies here.", "At the level (+1/0) the electron is localised on a single Tc (one with 4 O neighbours). Its energy is taken from the orbital that it fills, in the distorted cell with that orbital empty, since r²SCAN would spread it out, and moves with the conduction-band bottom from r²SCAN to HSE06. It isn't known whether the defect can turn negative, since no starting structure put a second electron into the first one's distortion.", "At a charge of +1, it has 7 O at 2.52 to 2.94 Å and 1 K at 3.04 Å, and one K atom has moved 0.8 Å away from it. At a charge of 0 the defect has the localised electron. 58% of its orbital is on one Tc, with 39% in all on four O nearby. The Tc's 4 bonds to O, of 1.71 Å, lengthen by between 0.04 and 0.07 Å. Farther out, one K at 3.37 Å moves most, by 0.33 Å.", "From its element at 0 K, whatever else that would form, it costs 2.04 eV less.", "At a charge of 0 the defect can capture a hole from the valence-band top, which frees 3.02 eV. The atoms then move, by 4.8 amu^½ Å in mass-weighted distance, and give 0.93 eV to phonons, so the emission peaks at 2.10 eV. Of that relaxation, 0.33 eV is the correction for the cell's size, mostly for the ions' polarisation beyond it. The motion and its forces are only those within the cell. By the forces that set off that motion, the phonons' mean energy is 78 meV, and so the Huang–Rhys factor is 12. That makes the band 0.63 eV wide at half its height in the cold, and 0.66 eV at 300 K. The two states' parabolas cross 1.2 eV up, which is the classical barrier to capture without light. Any error in HSE06's gap passes into these energies. Stiff modes rule the phonons' mean energy, and far softer ones the atoms' motion, so that Huang–Rhys factor can't be trusted. The hole is taken from its band's edge, though by this method it first traps itself in this crystal, by 0.72 eV, which would lower the zero-phonon line by as much. In our tests in GaN, this method's emission peaks were 0.15 to 0.9 eV too low.", "By this method an electron also traps itself in the perfect crystal, by 0.62 eV, so no more than the rest of its depth binds it to the defect.", "O₂ is taken as no richer than at 1000 K and 1 bar, and all else is at 0 K. With the Fermi level less than 2.41 eV above the valence-band top its energy is below zero, so it would form until it had pushed the Fermi level back.", "The remaining notes are on the crystal's structure and ground state.", "Learned potentials relaxed some other structures of this formula and put them higher, and DFT didn't calculate them, so one may still be lower."]}, "run_times": {"this_property": ["Our DFT code, r²SCAN single point (12 atoms, 4×4×4 k-mesh): 7 s on 4 vCPUs (AMD EPYC).", "Our DFT code, HSE06 single point (12 atoms, 32 k-points): 39 s on 16 vCPUs (AMD EPYC).", "Our DFT code, r²SCAN single point with band energies (12 atoms, 5×5×5 k-mesh, bands at 4 k-points): 7 s on 4 vCPUs (AMD EPYC).", "Our DFT code, r²SCAN DFPT Γ-point phonons, permittivity and Born charges with their ground state (12 atoms, 4×4×4 k-mesh, further k-points of its own for the field's response): 20 s on 16 vCPUs (AMD EPYC).", "pydefect, finite-size charge corrections, 22 runs: 2 to 3 s each on 4 vCPUs, summing to 50 s.", "Our DFT code, r²SCAN single point, 5 runs (1 k-point): from 21 s (61 atoms, charged cell) to 52 s (61 atoms, spin-polarised) on 4 vCPUs (Intel Xeon), summing to 2.5 min.", "Our DFT code, r²SCAN single point with band energies (12 atoms, 5×5×5 k-mesh, bands at 15 k-points): 19 s on 4 vCPUs (Intel Xeon).", "Its runs, timed or not, include those on the perfect crystal, and any on an element, but not those behind its hull of competing phases."]}}